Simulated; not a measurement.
{"formula": "CdSe", "space_group": "Fm-3m", "property": "quasiparticle band gap", "method": {"name": "G₀W₀ from HSE06, without phonons or spin–orbit coupling", "program": "dft", "known_error": "In our tests on six crystals whose gaps in r²SCAN are too narrow to start from, G₀W₀ from HSE06 without spin–orbit coupling was 0.1 to 0.5 eV wider than the measured gap."}, "notes": ["The DFT code gives the quasiparticle levels, and our own scripts extrapolate them in plane waves and k-points and interpolate them onto a denser mesh of k-points.", "Coordinates of k are in the reciprocal axes of the conventional cell.", "The remaining notes are on the crystal's structure and ground state.", "A real form can lie above another if it is made at high pressure or temperature. DFT can also misrank two forms, as r²SCAN puts rutile above anatase, and hcp Co above bcc."], "caution": "The crystal's structure or ground state is in some doubt; see the notes after the results.", "values": {"band_gap_eV": 0.59, "gap_type": "indirect", "valence_top_at": "near k = (0.39, 0.39, 0.01)", "conduction_bottom_at": "X", "least_direct_gap_eV": 1.98, "least_direct_gap_at": "Γ", "numerical_error_eV": 0.1, "quasiparticle_weight_at_valence_top": 0.79, "quasiparticle_weight_at_conduction_bottom": 0.81, "gap_between_the_same_states_in_HSE06_eV": 0.35, "gap_between_the_same_states_with_bare_exchange_eV": 5.5}, "measured": ["Measured on CdSe (hexagonal): band gap 1.75 eV (direct, A valence band).", "Measured on CdSe (α, P63mc): band gap 1.74 eV (298 K).", "Measured on CdSe (phase not stated): band gap 1.74 eV (bulk, direct).", "Measured on CdSe (wurtzite, P63mc): band gap 1.73 eV (at Γ).", "Measured on CdSe (hexagonal, P63mc): band gap 1.75 eV."], "structure": {"cell": {"a": 5.685}, "sites": [["Cd", "4a", 0, 0, 0], ["Se", "4b", 0.5, 0.5, 0.5]], "relaxed_in": "r²SCAN", "starting_structure": "a calculated one from the Materials Project"}, "ground_state": {"method": "r²SCAN", "program": "dft", "energy_above_hull_meV_per_atom": 104, "band_gap_eV": 0.0, "magnetic_order": "none"}, "notes_on_the_results": {"notes": ["On 343 k-points, with the screening and the empty bands cut off at 100 eV, G₀W₀'s gap is an unconverged 0.42 eV. Extrapolating the mesh, from 128 and 343 points, changes that by +0.01 eV. Extrapolating the basis, by runs with harder PAW files and cutoffs of up to 600 eV on a coarser mesh, changes it by +0.17 eV. An edge lies between the mesh's points, where the correction is interpolated. The numerical error is about ±0.10 eV, mostly from carrying the basis's effect from the coarser mesh to the edge states.", "The remaining notes are on the crystal's structure and ground state.", "The crystal lies 104 meV per atom above another structure of this formula, a measured one (COD 9016056) in space group P6_3mc.", "The ground state's bands, in r²SCAN, touch or overlap only slightly, and that functional can close a real gap."]}, "run_times": {"this_property": ["G₀W₀@HSE06 quasiparticle energies with their ground state, 3 runs (2 atoms, 122 bands, 100 eV screening cutoff): from 7 s (2×2×2 k-mesh) to 23 s (7×7×7 k-mesh) on 4 vCPUs (AMD EPYC), summing to 45 s.", "G₀W₀@HSE06 quasiparticle energies with their ground state, 3 runs (2 atoms, 2×2×2 k-mesh): from 6 s (455 bands, 260 eV screening cutoff) to 11 s (1,551 bands, 600 eV screening cutoff) on 16 vCPUs (AMD EPYC), summing to 25 s.", "r²SCAN single point with band energies (2 atoms, 1,024 k-points, bands at 26 k-points): 4 s on 4 vCPUs (AMD EPYC).", "Together these used 9.9 vCPU-minutes."]}}